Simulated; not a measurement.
{"formula": "MnPd6In", "space_group": "P4/mmm", "property": "surface energy and work function", "of": {"face": "(1 0 0)", "terminations": ["MnPd2In, with 4 Pd at 1.97 Å beneath it as cut", "4 Pd, with MnPd2In at 1.97 Å beneath it as cut"]}, "method": {"name": "r²SCAN on a slab", "program": "our DFT code", "known_error": "In our r²SCAN tests on four faces of Fe and Ni, work functions were 0.25 to 1.0 eV too low, and Fe's mean surface energy matched measurement; other magnets' are untested."}, "notes": ["The slab was started in the crystal's magnetic order, and no other was tried at the face.", "The surface stress is rough: in our test on one face of a metal, it went from 0.8 to 1.9 N/m with the mesh and the thickness.", "The moments are sizes, for each element's outermost atoms, however deep those lie. Each is within a sphere whose radius is about 0.4 of its atom's shortest bond, so a change in that bond at the face changes the value by that alone.", "The slab's two sides differ, so its energy and stress are their means, and any pair of numbers is in the order of the terminations.", "The slab is bare and stoichiometric. A learned potential (PET-OMat) chose its cut and starting positions, from which r²SCAN relaxed it, with its middle held. A reconstruction may have been missed, and no other thickness was tried.", "The remaining notes are on the crystal's structure and ground state.", "r²SCAN can give a metal moments that are too large, or that the real one lacks, and can choose the wrong order."], "caution": "The crystal's structure or ground state is in some doubt; see the notes after the results.", "values": {"mean_surface_energy_J_per_m2": 1.55, "work_function_eV": [4.53, 4.87], "mean_tensile_surface_stress_averaged_over_directions_N_per_m": 2.0, "outer_atoms_move_out_from_slab_middle_A": [{"Mn": -0.13, "Pd": -0.01, "In": 0.07}, {"Pd": -0.06}], "moment_within_spheres_of_topmost_atoms_μB": [{"Mn": 4.29}, {"Mn": 4.14}], "their_moment_within_spheres_in_the_crystal_μB": [{"Mn": 4.14}, {"Mn": 4.14}]}, "structure": {"cell": {"a": 3.95, "c": 7.89}, "sites": [["Mn", "1a", 0, 0, 0], ["Pd", "1c", 0.5, 0.5, 0], ["Pd", "1d", 0.5, 0.5, 0.5], ["Pd", "4i", 0, 0.5, 0.2429], ["In", "1b", 0, 0, 0.5]], "relaxed_in": "r²SCAN", "starting_structure": "a calculated one, made by putting other elements into a structure from the Materials Project or the Crystallography Open Database and relaxing it with the learned potential PET-OMat", "slab": {"atoms": 24, "thickness_A": 11.8, "surface_cell": {"a": 3.95, "b": 7.89, "gamma": 90.0}}}, "ground_state": {"method": "r²SCAN", "program": "our DFT code", "energy_above_hull_meV_per_atom": 20, "magnetic_order": "ferromagnetic"}, "repeats": [{"of": "a slab", "report": ["VASP repeated this slab, with its atoms where our DFT code left them. Its figures, with our DFT code's in brackets, are: surface energy 1.54 J/m² (1.55 J/m²); surface stress 2.0 N/m (2.0 N/m); work function 4.53 and 4.87 eV (4.53 and 4.87 eV).", "Its runs were for 2 slabs together."]}], "notes_on_the_results": {"notes": ["The cut breaks 25.7 Pd–Pd (2.75 to 2.83 Å), 12.8 Mn–Pd (2.75 to 2.79 Å) and 12.8 Pd–In (2.79 to 2.83 Å) bonds per nm², for the two new faces together.", "The remaining notes are on the crystal's structure and ground state.", "Another structure of this formula, one from OQMD in space group I4mm, lies 8 meV per atom below the crystal."]}, "run_times": {"this_property": ["The learned potential PET-OMat, first guess at the structure, which DFT may not use (8 atoms): 11 s on 4 vCPUs (AMD EPYC).", "The learned potential PET-OMat, screening and relaxations of candidate slabs, 3 runs (at most 96 atoms): from 16 s (1 face) to 91 s (13 faces) on 16 vCPUs (Intel Xeon), summing to 2.4 min.", "Our DFT code, r²SCAN relaxation in a fixed cell, 3 runs (spin-polarised, cell with vacuum): from 30 s (16 atoms, 100 k-points, 6 steps) to 1.8 min (40 atoms, 28 k-points, 4 steps) on 16 vCPUs (Intel Xeon), summing to 3.6 min.", "Our DFT code, r²SCAN single point, 6 runs (spin-polarised): from 21 s (8 atoms, 1,764 k-points) to 10 min (40 atoms, 60 k-points, cell with vacuum) on 16 vCPUs (Intel Xeon), summing to 16 min.", "Together these used 5.8 vCPU-hours.", "These runs were for 3 cuts of its faces together."]}}